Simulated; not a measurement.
{"formula": "CaBr2", "space_group": "P4_2/mnm", "property": "band gap under pressure", "method": {"name": "r²SCAN+rVV10, from cells of slightly less and more volume with the shape and atoms relaxed, at 0 K", "program": "dft", "known_error": "In our tests of r²SCAN on nine mostly stiff crystals without moments, the gap's dE/d ln V was on average 1.0 eV from the measured one and its dE/dP 7 meV per GPa, though a soft crystal's error per GPa can be many times that."}, "notes": ["The remaining notes are on the crystal's structure and ground state.", "A measured crystal that otherwise matches it is reported with a distortion to a lower symmetry, which the calculated one lacks.", "A real form can lie above another if it is made at high pressure or temperature. DFT can also misrank two forms, as r²SCAN puts rutile above anatase, and hcp Co above bcc.", "The gap of a halide in r²SCAN+rVV10 is typically 25 to 35% too narrow, by our tests."], "caution": "Some of these results are doubtful; see the notes after them.", "values": {"gap_slope_with_pressure_meV_per_GPa": -13.5, "gap_slope_with_log_volume_eV": 0.42, "least_direct_gap_slope_with_log_volume_eV": 0.42, "hydrostatic_bulk_modulus_GPa": 30.9}, "structure": {"cell": {"a": 6.761, "c": 4.334}, "sites": [["Ca", "2a", 0, 0, 0], ["Br", "4f", 0.3013, 0.3013, 0]], "relaxed_in": "r²SCAN+rVV10", "starting_structure": "a calculated one from the Materials Project"}, "ground_state": {"method": "r²SCAN+rVV10", "program": "dft", "energy_above_hull_meV_per_atom": 12, "band_gap_eV": 4.95, "magnetic_order": "none"}, "notes_on_the_results": {"notes": ["With 2% less and more volume (steps of 0.02 in ln V), and the shape and atoms relaxed, the pressure changes by +0.65 and −0.59 GPa, which is a bulk modulus of 30.9 GPa. Each 1% of volume changes a by 0.35% and c by 0.29%.", "The r²SCAN+rVV10 gap changes by −9 meV when squeezed and by +8 meV when stretched, so dE/d ln V is 0.42 eV and dE/dP is −13.5 meV per GPa.", "The gap stays direct, so the least direct gap has nearly the same slope.", "A small strain leads to a lower energy, so the structure may be unstable, and these results are for it with its symmetry kept.", "A slope of under 1 eV in the volume is within the method's error, so even its sign is unsure.", "The remaining notes are on the crystal's structure and ground state.", "The crystal lies 12 meV per atom above another structure of this formula, one from Alexandria in space group R-3m.", "Another structure of this formula, a measured one (COD 4031227) in space group Pnnm, lies 6 meV per atom below the crystal."]}, "run_times": {"this_property": ["r²SCAN+rVV10 relaxation in a fixed cell, 5 runs (6 atoms, 192 k-points): from 9 s (2 steps) to 12 s (3 steps) on 4 vCPUs (AMD EPYC), summing to 50 s.", "r²SCAN+rVV10 single point with band energies, 3 runs (6 atoms, 48 k-points, bands at 36 k-points): 9 to 10 s each on 4 vCPUs (AMD EPYC), summing to 29 s.", "Together these used 5.3 vCPU-minutes."]}}